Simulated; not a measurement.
{"formula": "Li4SiO4", "space_group": "Cmcm", "property": "spin–orbit splittings at the band edges", "method": {"name": "r²SCAN with spin–orbit coupling", "program": "dft", "known_error": "In our tests on 11 semiconductors with no atom heavier than tellurium, r²SCAN's split-off energies were typically 5% under the measured ones (in Carrier and Wei, arXiv:cond-mat/0403409), while its gaps are usually too narrow, and its spin splittings have had only one test against measurement (Sakano et al., arXiv:1205.3005)."}, "notes": ["The bands, and so the gap, were made self-consistent with spin–orbit coupling, with no atom moved.", "The crystal has an inversion, which with time reversal keeps every level twofold, so no band's spins are split.", "The remaining notes are on the crystal's structure and ground state.", "The gap in r²SCAN is typically 20 to 30% too narrow, by our tests."], "structure": {"cell": {"a": 7.525, "b": 7.266, "c": 5.87}, "sites": [["Li", "8e", 0.1637, 0, 0], ["Li", "8g", 0.1489, 0.2774, 0.25], ["Si", "4c", 0, 0.6649, 0.25], ["O", "8f", 0, 0.2059, 0.5185], ["O", "8g", 0.1845, 0.5456, 0.25]], "relaxed_in": "r²SCAN", "starting_structure": "a calculated one from the Alexandria database"}, "values": {"r²SCAN_gap_without_the_coupling_eV": 6.24, "r²SCAN_gap_with_the_coupling_eV": 6.24, "valence_top_at": "Γ", "conduction_bottom_at": "Γ", "valence_spin_splitting_meV": 0, "valence_spin_splitting_coefficient_α_eV_Å": 0, "conduction_spin_splitting_meV": 0, "conduction_spin_splitting_coefficient_α_eV_Å": 0}, "ground_state": {"method": "r²SCAN", "program": "dft", "energy_above_hull_meV_per_atom": 0, "magnetic_order": "none"}, "notes_on_the_results": {"notes": ["Without the coupling, neither edge is a threefold level that lies clear of the other bands, so no split-off energy is given."]}, "run_times": {"this_property": ["r²SCAN+SOC single point with band energies (18 atoms, 60 k-points, with a search for the band edges over many further k-points): 16 s on 16 vCPUs (Intel Xeon)."]}}